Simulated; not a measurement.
{"formula": "C16H14BN6Tl", "space_group": "P2_1", "property": "spin–orbit splittings at the band edges", "method": {"name": "r²SCAN with spin–orbit coupling", "program": "dft", "known_error": "In our tests on 11 semiconductors with no atom heavier than tellurium, r²SCAN's split-off energies were typically 5% under the measured ones (in Carrier and Wei, arXiv:cond-mat/0403409), while its gaps are usually too narrow, and its spin splittings have had only one test against measurement (Sakano et al., arXiv:1205.3005)."}, "notes": ["The bands, and so the gap, were made self-consistent with spin–orbit coupling, with no atom moved.", "Coordinates of k are in the reciprocal axes of the conventional cell.", "The remaining notes are on the crystal's structure and ground state.", "The gap in r²SCAN+rVV10 is typically 20 to 30% too narrow, by our tests."], "structure": {"cell": {"a": 10.396, "b": 6.347, "c": 12.059, "beta": 98.89}, "sites": [["Tl", "2a", 0.2369, 0.0019, 0.2557], ["B", "2a", 0.4909, 0.2337, 0.7918], ["C", "2a", 0.0388, 0.2977, 0.9064], ["C", "2a", 0.0506, 0.525, 0.2033], ["C", "2a", 0.0522, 0.8927, 0.8364], ["C", "2a", 0.0763, 0.6755, 0.5745], ["C", "2a", 0.1443, 0.1768, 0.9521], ["C", "2a", 0.143, 0.3529, 0.6432], ["C", "2a", 0.152, 0.9671, 0.9181], ["C", "2a", 0.1648, 0.6751, 0.4996], ["C", "2a", 0.2349, 0.3377, 0.5718], ["C", "2a", 0.2479, 0.5022, 0.4971], ["C", "2a", 0.2574, 0.8317, 0.9688], ["C", "2a", 0.3066, 0.6452, 0.9284], ["C", "2a", 0.3455, 0.4923, 0.4228], ["C", "2a", 0.4053, 0.5851, 0.0128], ["C", "2a", 0.4429, 0.3387, 0.4212], ["C", "2a", 0.4871, 0.9075, 0.6602], ["N", "2a", 0.059, 0.7242, 0.1689], ["N", "2a", 0.0636, 0.5181, 0.6459], ["N", "2a", 0.3229, 0.8794, 0.0708], ["N", "2a", 0.3571, 0.6435, 0.3464], ["N", "2a", 0.4123, 0.7272, 0.0968], ["N", "2a", 0.4598, 0.5899, 0.2969], ["H", "2a", 0.0124, 0.8102, 0.5777], ["H", "2a", 0.0322, 0.4613, 0.9312], ["H", "2a", 0.0532, 0.7331, 0.8043], ["H", "2a", 0.1308, 0.47, 0.265], ["H", "2a", 0.133, 0.2259, 0.7016], ["H", "2a", 0.1686, 0.809, 0.4446], ["H", "2a", 0.2211, 0.2455, 0.0121], ["H", "2a", 0.2775, 0.568, 0.8488], ["H", "2a", 0.2966, 0.1996, 0.5755], ["H", "2a", 0.3868, 0.1655, 0.8082], ["H", "2a", 0.4042, 0.84, 0.6912], ["H", "2a", 0.4606, 0.1992, 0.4722], ["H", "2a", 0.4717, 0.4537, 0.0187], ["H", "2a", 0.4861, 0.4139, 0.7578]], "relaxed_in": "r²SCAN+rVV10", "starting_structure": "a measured one from the Crystallography Open Database"}, "values": {"r²SCAN_gap_without_the_coupling_eV": 3.29, "r²SCAN_gap_with_the_coupling_eV": 3.25, "valence_top_at": "near k = (0.33, 0.38, 0.42)", "conduction_bottom_at": "near k = (0.25, 0.44, 0)", "valence_spin_splitting_meV": 4, "conduction_spin_splitting_meV": 30, "conduction_spin_splitting_coefficient_α_eV_Å": 0.31}, "ground_state": {"method": "r²SCAN+rVV10", "program": "dft", "energy_above_hull_meV_per_atom": 259, "magnetic_order": "none"}, "notes_on_the_results": {"notes": ["Without the coupling, neither edge is a threefold level that lies clear of the other bands, so no split-off energy is given.", "Spins at the valence edge: the band's two branches lie 3.6 meV apart. The edge lies 0.170 Å⁻¹ from the zone-boundary point k = (0.5, 0.5, −0.5), where time reversal makes them meet, and 18 meV higher than the band there. That is more than the splitting, so the edge has been moved by something else, and no linear coefficient describes it.", "Spins at the conduction edge: the band's two branches lie 30 meV apart. The edge lies 0.165 Å⁻¹ from the zone-boundary point k = (0, 0.5, 0), where time reversal makes them meet, and 8.9 meV lower than the band there. Near that point they part by 2αk, with a linear coefficient α of 0.31 eV Å along [0 1 0] and next to nothing across it. The edge's offset is partly in a direction with less splitting, and parts the levels only as 0.062 Å⁻¹ would at the largest α. The spins keep mostly to one axis, along [0 1 0]. Their component along it makes up 100% of their squared length, with each direction of k weighted by its splitting squared. Rashba's pattern makes up 0% of the spins' squared length, with the same weights."]}, "run_times": {"this_property": ["r²SCAN single point, 2 runs (76 atoms): 11 s (12 k-points) and 30 s (48 k-points) on 16 vCPUs (AMD EPYC).", "r²SCAN single point with band energies, 3 runs (76 atoms, 12 k-points): from 35 s (bands at 33 k-points) to 82 s (bands at 64 k-points) on 16 vCPUs (AMD EPYC), summing to 3.1 min.", "r²SCAN+SOC single point with band energies (76 atoms, 12 k-points, with a search for the band edges over many further k-points): 3.2 min on 16 vCPUs (AMD EPYC).", "Together these used 1.9 vCPU-hours."]}}